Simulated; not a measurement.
{"formula": "K2ReCl4F2", "space_group": "I4/mmm", "property": "band gap", "method": {"name": "HSE06, without phonons or spin–orbit coupling", "program": "dft", "known_error": "In our one test on a magnet of a 4d or 5d metal HSE06's gap was about 2 eV wider than the measured one, and in 44 magnetic insulators of 3d metals it missed by 0.7 eV on average."}, "notes": ["Whether the gap is direct is judged in the zone of the magnetic cell, which is twice as large as the crystal's primitive cell and folds its bands.", "Excitations within a partly filled d shell can absorb light far below this gap.", "Spin–orbit coupling, which is left out, may change this gap.", "The remaining notes are on the crystal's structure and ground state.", "The magnetic orders were compared without spin–orbit coupling, which is strong on Re, and can change which is lowest.", "r²SCAN+rVV10 can choose the wrong magnetic order, or give one to a crystal that really has none."], "structure": {"cell": {"a": 6.816, "c": 8.786}, "sites": [["K", "4d", 0, 0.5, 0.25], ["Re", "2a", 0, 0, 0], ["Cl", "8h", 0.2452, 0.2452, 0], ["F", "4e", 0, 0, 0.2217]], "relaxed_in": "r²SCAN+rVV10", "starting_structure": "a calculated one, made by putting other elements into a structure from the Materials Project or the Crystallography Open Database and relaxing it with the learned potential PET-OMat"}, "values": {"band_gap_eV": 2.81, "gap_type": "indirect", "least_direct_gap_eV": 2.86, "band_gap_with_spin_orbit_eV": null}, "ground_state": {"method": "r²SCAN+rVV10", "program": "dft", "energy_above_hull_meV_per_atom": 36, "band_gap_eV": 1.58, "band_gap_with_spin_orbit_eV": 1.48, "magnetic_order": "antiferromagnetic"}, "notes_on_the_results": {"notes": ["HSE06 with spin–orbit coupling isn't set up here for magnets. The change that the coupling makes in r²SCAN+rVV10 would leave a gap of 2.72 eV, but what it does to this partly filled shell there needn't hold in HSE06."]}, "run_times": {"this_property": ["HSE06 single point with band energies (18 atoms, 32 k-points, bands at 2 k-points, spin-polarised): 35 s on 16 vCPUs (Intel Xeon)."]}}